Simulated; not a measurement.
{"formula": "Na2Cu4S3", "space_group": "C2/m", "property": "Seebeck coefficient against doping and temperature", "of": {"carriers": "holes"}, "method": {"name": "Boltzmann equation at a constant relaxation time, on HSE06's bands with spin–orbit coupling, as our own script fitted them to its levels and r²SCAN's", "program": "The DFT code and BoltzTraP2 26.3.1", "known_error": "In our tests on five undoped semimetals at 300 K, it had the wrong sign in two, and missed the measured coefficients by 8 to 79 μV/K, while it gave another, Fe₂VAl, a false gap of about 1 eV. In later tests with the DFT code on ScAs and WSi₂, whose bands overlap by over 1 eV, it had the right signs, and missed their small coefficients by up to 7 μV/K. In our tests on 16 doped crystals with gaps under 1 eV in r²SCAN, it missed 66 measured coefficients by 20 μV/K in the median, and nine in ten by under 70. Our checks add no k-points between the lines that a note describes, so a value can occasionally be off by several times what they show, above all where many bands cross near an edge, as in a supercell."}, "notes": ["Each mass is that of one parabolic band with as many holes and the same conductivity or Seebeck coefficient. Those are of the holes alone, and count the undoped crystal's own among them.", "While one sign of carrier conducts, the coefficient depends on how the relaxation time changes with energy, and not on its length. The second set of values has scattering in proportion to the density of states, which in doped crystals missed measurements by more, nearly always falling short, and sometimes had the wrong sign.", "The highest power factor is sought among the dopings of 10¹⁷ to 10²¹ per cm³ that give the coefficient the carriers' own sign, and leave the Fermi level within 0.5 eV of the gap.", "Doping only moves the Fermi level in the static crystal's bands, which is crude at 10²¹ per cm³. Phonon drag and polarons are left out, and whether the crystal can be so doped or so heated isn't calculated.", "The remaining notes are on the crystal's structure and ground state.", "r²SCAN puts Cu's and Ag's filled d levels too high, so such a compound's gap is typically 0.6 to 1.1 eV too narrow, and can close."], "caution": "Some of these results are doubtful; see the notes after them.", "structure": {"cell": {"a": 15.959, "b": 3.798, "c": 10.198, "beta": 107.92}, "sites": [["Na", "4i", 0.1688, 0, 0.3423], ["Na", "4i", 0.3122, 0, 0.1573], ["Cu", "4i", 0.0896, 0, 0.0079], ["Cu", "4i", 0.0863, 0, 0.5869], ["Cu", "4i", 0.475, 0, 0.8676], ["Cu", "4i", 0.4843, 0, 0.6178], ["S", "4i", 0.0282, 0, 0.7722], ["S", "4i", 0.3355, 0, 0.8859], ["S", "4i", 0.3509, 0, 0.4554]], "relaxed_in": "r²SCAN", "starting_structure": "a measured one from the Crystallography Open Database"}, "values": {"net_doping_per_cm3": [1e+18, 1e+19, 1e+20, 1e+21], "seebeck_coefficient_microvolt_per_K": {"300 K": [487, 293, 125, 23], "600 K": [581, 384, 196, 46], "900 K": [410, 427, 237, 69]}, "seebeck_coefficient_with_scattering_by_density_of_states_microvolt_per_K": {"300 K": [432, 239, 81, 0], "600 K": [528, 334, 155, 13], "900 K": [204, 379, 198, 29]}, "seebeck_coefficient_by_axis_microvolt_per_K": {"best conducting": {"300 K": [488, 294, 127, 23], "600 K": [585, 388, 199, 48], "900 K": [557, 434, 241, 72]}, "second": {"300 K": [490, 296, 125, 25], "600 K": [569, 375, 183, 22], "900 K": [-70, 391, 214, 31]}, "third": {"300 K": [468, 272, 87, null], "600 K": [522, 330, 132, null], "900 K": [-148, 336, 168, null]}}, "conductivity_over_relaxation_time_1e18_per_ohm_m_s": {"300 K": [0.056, 0.56, 5.2, 40], "600 K": [0.051, 0.51, 4.9, 38], "900 K": [0.071, 0.48, 4.6, 36]}, "conductivity_over_relaxation_time_by_axis_1e18_per_ohm_m_s": {"best conducting": {"300 K": [0.14, 1.4, 13, 110], "600 K": [0.13, 1.3, 13, 110], "900 K": [0.16, 1.2, 12, 100]}, "second": {"300 K": [0.019, 0.18, 1.8, 9.3], "600 K": [0.017, 0.17, 1.6, 8.5], "900 K": [0.037, 0.15, 1.4, 7.6]}, "third": {"300 K": [0.0076, 0.075, 0.6, null], "600 K": [0.0052, 0.051, 0.41, null], "900 K": [0.012, 0.036, 0.3, null]}}, "undoped_seebeck_coefficient_microvolt_per_K": {"600 K": 45, "900 K": 81}, "undoped_seebeck_coefficient_with_scattering_by_density_of_states_microvolt_per_K": {"600 K": -338, "900 K": -155}, "undoped_seebeck_coefficient_by_axis_microvolt_per_K": {"best conducting": {"600 K": 566, "900 K": 453}, "second": {"600 K": -559, "900 K": -418}, "third": {"600 K": -563, "900 K": -400}}, "undoped_conductivity_over_relaxation_time_1e18_per_ohm_m_s": {"600 K": 0.0023, "900 K": 0.052}, "undoped_conductivity_over_relaxation_time_by_axis_1e18_per_ohm_m_s": {"best conducting": {"600 K": 0.0037, "900 K": 0.088}, "second": {"600 K": 0.0022, "900 K": 0.05}, "third": {"600 K": 0.00094, "900 K": 0.017}}, "undoped_carriers_of_each_sign_per_cm3": {"600 K": 2.2e+16, "900 K": 5.9e+17}, "fermi_level_below_the_valence_band_top_eV": {"300 K": [-0.08, -0.02, 0.07, 0.34], "600 K": [-0.22, -0.1, 0.04, 0.33], "900 K": [-0.36, -0.2, -0.01, 0.32]}, "conductivity_mass_in_electron_masses": {"300 K": [0.5, 0.5, 0.54, 0.71], "600 K": [0.55, 0.55, 0.57, 0.74], "900 K": [0.59, 0.6, 0.61, 0.78]}, "seebeck_mass_in_electron_masses": {"300 K": [0.95, 0.96, 1.0, 0.77], "600 K": [0.99, 0.99, 1.0, 0.78], "900 K": [0.96, 0.95, 0.94, 0.78]}, "highest_power_factor_over_relaxation_time_1e10_W_per_m_K2_s": {"300 K": 8.3, "600 K": 20, "900 K": 30}, "doping_at_that_power_factor_per_cm3": {"300 K": 1e+20, "600 K": 2e+20, "900 K": 2e+20}, "seebeck_coefficient_at_that_power_factor_microvolt_per_K": {"300 K": 119, "600 K": 155, "900 K": 166}, "gap_of_these_bands_eV": 0.78}, "ground_state": {"method": "r²SCAN", "program": "dft", "energy_above_hull_meV_per_atom": 19, "magnetic_order": "none"}, "notes_on_the_results": {"notes": ["The bands are r²SCAN's, corrected by a fit to HSE06's own levels at 36 k-points. Near the edges the fit misses a point that is left out of it by about 4 meV, on average.", "The bands have a gap of 0.78 eV, against a gap of 0.12 eV in r²SCAN with spin–orbit coupling. HSE06 was made self-consistent on a thin k-mesh, which can widen a narrow gap by about 0.05 eV.", "Within 0.3 eV of their top, the valence bands have maxima at Γ (one valley) and at the zone-boundary point k = (0, 0, 0.5) (one valley, 0.28 eV lower). Here k is in the reciprocal axes of the conventional cell. Valleys with a barrier of under 15 meV between them count as one. Where two bands cross, the interpolation can make the crossing look like a valley.", "The sums count the calculated bands' states within 1.2 eV of the band edges, with BoltzTraP2's limit on the Fermi function's argument (fd._FD_XMAX) set to 60. For the second set, our script finds the mean squared velocity at each energy in bins of 0.005 meV, on up to eight randomly shifted k-meshes.", "BoltzTraP2 interpolated the bands from 549 k-points that symmetry leaves distinct, and misses further points near the edges by about 1 meV. The crystal's lattice planes lie up to 9.7 Å apart, so each k-point near a band edge was put on a line of 12 across the zone, at right angles to those planes. As a check, the sums were repeated with lines of half as many, and with a Fourier series that is smoother from one line to the next, each time with other random shifts. That changes the given tables of Seebeck coefficients and conductivities by 2% or less, with a coefficient's size taken as at least 86 μV/K and at most 500. The values along an axis are null wherever it conducts under 2% as well as the best, since the fit's errors of a few meV can exceed the bands' own dispersion along it.", "The undoped crystal's own electrons and holes change the coefficient by 10 μV/K or more up to 10¹⁸ per cm³ at 900 K, and the second set's often at heavier doping and lower temperature too. Those values hang on the gap, and on giving electrons and holes the same relaxation time.", "The undoped values hang on the gap, and the coefficient above all on the assumption that electrons and holes have the same relaxation time. At 600 and 900 K the two sets disagree even in its sign, so the bands alone don't settle it. At 600 K they hold only for a perfect crystal, since a real one's defects can outnumber so few carriers. At 300 K so few carriers cross the gap that they aren't given.", "The values without an axis are for grains of all orientations side by side. In so low a symmetry the axes are the conductivity's principal ones, which are found anew at each doping and temperature. It can conduct under 5% as well along the third as it does at best, so the coefficient there is of little use, and a few carriers of the other sign can set it."]}, "run_times": {"this_property": ["r²SCAN+SOC single point with band energies, 9 runs (18 atoms, 60 k-points): from 20 s (bands at 44 k-points) to 67 s (bands at 58 k-points) on 16 vCPUs, summing to 6.7 min.", "Gaussian-process model of a hybrid's correction to the bands, 3 runs: 1 to 2 s each on 4 vCPUs (AMD EPYC), summing to 4 s.", "HSE06+SOC single point with band energies, 5 runs (18 atoms, 15 k-points, bands at 6 k-points, light settings): 38 to 90 s each on 32 vCPUs, summing to 4.7 min.", "r²SCAN+SOC single point with band energies, 4 runs (18 atoms, 60 k-points): from 55 s (bands at 60 k-points) to 86 s (bands at 61 k-points) on 16 vCPUs (Intel Xeon), summing to 4.5 min.", "BoltzTraP2, band interpolation and Boltzmann transport, 3 runs (18 atoms, 9 bands): from 12 s to 14 s (both of those: 549 irreducible k-points) on 4 vCPUs (Intel Xeon), summing to 38 s.", "BoltzTraP2, band interpolation and search for valleys (18 atoms, 9 bands, 314 irreducible k-points): 3 s on 4 vCPUs (Intel Xeon).", "Together these used 5.5 vCPU-hours."]}}